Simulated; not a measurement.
{"material": "amorphous SiO₂/largely crystalline HfO₂ with an oxide layer of 50% La and 50% Nb, at 10.9×10¹⁴ cations/cm²", "family": "thinner and thicker dipole layers between amorphous silica and largely crystalline hafnia", "design": {"dopant": "La", "codopant": "Nb", "share": 50, "cations": 12}, "added_cations_1e14_per_cm2": {"La": 5.44, "Nb": 5.44}, "method": "Learned potentials made this structure. NEP89 quenched the two films, and PET-MAD relaxed them, and then, with every mass set to 25 u, melted the middle of the stack at 5000 K, held it at 3200 K for 4.5 ps, cooled it to 1400 K in 9 ps and then to 100 K, and relaxed it. r²SCAN at 500 eV (PAW, Γ point, dipole correction) then relaxed it for up to 12 steps, towards 0.12 eV/Å. Atoms tagged 0 stayed where the potentials put them, and those tagged 2 moved as one body. The undoped stacks' and crystalline oxides' values were calculated beforehand in the DFT code, with the same PAW files. A threshold shift is the vacuum step of a blank, which is the same stack with a layer of HfO₂, less this stack's. The blank's layer has as many cations as this one. What HSE06 adds to the blank is taken from a blank with eight. No cell was tested for whether bonds still join the silica to the hafnia.", "check_against_measurements": "At this dose the method failed its check. With La, Al and Y, mean shifts from the blank were 0.37 V off, where predicting no shift gives 0.29, though the three came out in the measured order. From the stack with no layer, which wasn't the check's zero, they were 0.20 V off. The measured values were interpolated or scaled from other doses, and the other elements and quantities are unchecked at this one. Measured with La alone, in other stacks: −55 mV for each 10¹⁴/cm² (Suarez-Segovia et al., IEEE Electron Device Letters), and −0.35 V from a cap of unknown dose (Sato et al., VLSI Symposium 2008). No measured shift was compared for Nb.", "limits": "There is no silicon channel, gate metal or fixed charge, and the layer was put at the interface by hand. The potentials have no explicit long-range electrostatics. PET-MAD's energies favour large dipoles more than r²SCAN's do, so it probably exaggerates differences between layers. The slab's free faces can set its gap. The melt's height is fixed by an assumed volume for each oxide, which the added thickness mostly repeats.", "note": "This is one small glass. Its step scatters from glass to glass by 0.6 to 1.2 V, depending on the layer, so only the mean of many is a prediction. A state's shares are as the DFT code divides it among the atoms, and another division would give other shares.", "zero_of_the_shifts": "The blank only adds HfO₂ to HfO₂, which should shift nothing, yet its vacuum step lies 0.41 ± 0.05 V from that of the stack with no layer, for an unknown cause. So the zero of these shifts is unsure by about that much, and those from the blank were mostly more negative than the measured ones.", "threshold_shift_of_all_cells_V": {"mean": -0.447, "standard_error": 0.075, "cells": 128, "mean_from_the_stack_with_no_layer": -0.037}, "r2SCAN": {"vacuum_step_hafnia_less_silica_eV": -1.561, "slab_gap_eV": 3.156, "highest_filled_state_shares": {"O": 0.95, "Si": 0.03, "Hf": 0.0, "Nb": 0.0, "La": 0.01}, "lowest_empty_state_shares": {"O": 0.31, "Si": 0.0, "Hf": 0.04, "Nb": 0.64, "La": 0.01}, "threshold_shift_V": 0.449, "largest_force_left_eV_per_angstrom": 0.493, "dopants": {"La": {"effective_coordination_number": 6.04, "oxygen_bond_angstrom": 2.468, "share_of_its_oxygens_on_Si": 0.53, "share_of_its_oxygens_on_Hf": 0.17}, "Nb": {"effective_coordination_number": 4.77, "oxygen_bond_angstrom": 1.924, "share_of_its_oxygens_on_Si": 0.04, "share_of_its_oxygens_on_Hf": 0.52}}, "Si_O_Si_bridges": 43, "oxygens_on_one_Si": 10, "O_O_bonds": 0}, "structure_from_the_learned_potentials": {"cell_angstrom": [10.5, 10.5, 31.0], "elements": "O O O Si O Si Si Si O O O O O O Si O Si Si O O O O O O Si O Si O O Si Si Si O Si O O O Si Si O O O O O O O O Si O O O Si O Si O O O O O O Si O Si O Si O Si O Si O Si O O O O O O O Hf O O O O O O Hf Hf Hf O Hf O Hf O O Hf O O O O O O O O O O Hf O O Hf O O O O Hf O Hf Hf O O O O Hf O Hf O O Hf O O O Hf Hf O O Hf Hf Hf Hf O Hf Hf O O Hf O O O O Nb O Nb La O O Nb O O O La La O Nb O O O O La O O O Nb O O O Nb La O O O La", "tags": "101000111111111001111000110001010101111100111011101011100000001001110000112112112122122211111222121211211222112211112222212112211111212222212221111111111111111111111111111111111111", "positions_angstrom": [[7.511, 9.472, 12.214], [4.009, 0.845, 5.64], [2.512, 1.708, 12.22], [4.506, 9.771, 5.755], [3.148, 3.468, 6.107], [2.521, 4.906, 6.704], [2.604, 5.021, 9.553], [8.559, 3.009, 8.946], [5.052, 9.247, 12.537], [9.527, 5.152, 11.356], [0.418, 0.217, 13.35], [7.447, 5.945, 10.025], [0.999, 4.673, 9.531], [2.996, 10.163, 13.759], [6.513, 2.232, 11.458], [4.399, 2.02, 8.0], [7.486, 9.611, 5.946], [5.379, 3.022, 8.998], [6.754, 7.977, 14.244], [3.143, 3.838, 10.525], [3.553, 7.489, 13.758], [7.993, 0.663, 5.805], [10.472, 0.589, 6.19], [8.596, 8.468, 5.532], [3.53, 8.842, 12.949], [5.177, 6.287, 11.201], [9.773, 7.464, 6.088], [3.448, 8.718, 5.044], [9.188, 4.302, 8.217], [2.672, 3.332, 12.031], [3.411, 1.947, 6.703], [7.869, 5.188, 11.407], [0.634, 7.739, 5.199], [1.91, 0.865, 13.499], [2.069, 1.305, 7.361], [2.562, 8.749, 11.606], [0.861, 6.915, 12.345], [7.439, 10.013, 10.62], [0.068, 4.081, 10.717], [6.969, 2.927, 8.702], [2.666, 6.396, 5.996], [0.243, 10.16, 8.585], [8.767, 9.216, 9.959], [5.34, 4.668, 9.12], [1.034, 3.787, 12.02], [9.349, 5.873, 6.015], [6.115, 9.73, 9.744], [1.722, 7.448, 11.1], [0.499, 8.078, 10.159], [8.902, 1.745, 8.083], [5.249, 2.288, 10.437], [9.834, 4.478, 6.729], [2.649, 6.495, 10.212], [6.348, 9.373, 13.496], [9.587, 2.887, 10.23], [1.863, 9.152, 6.884], [10.144, 7.732, 7.665], [6.03, 9.548, 5.174], [9.42, 3.087, 5.924], [0.948, 4.583, 6.878], [9.185, 1.55, 6.483], [3.348, 5.159, 8.061], [5.823, 6.126, 9.751], [7.209, 9.273, 7.509], [2.166, 7.961, 5.77], [7.579, 1.107, 10.836], [10.09, 8.748, 8.996], [6.008, 1.866, 12.901], [1.078, 0.036, 7.245], [4.611, 9.432, 7.353], [5.838, 8.989, 8.307], [5.655, 7.423, 8.696], [0.266, 2.857, 17.32], [5.47, 2.811, 20.152], [1.731, 4.363, 25.904], [9.056, 3.238, 15.007], [8.426, 7.38, 22.102], [4.17, 0.854, 25.954], [8.577, 9.286, 22.35], [10.156, 0.233, 22.095], [1.766, 2.616, 23.947], [3.472, 7.792, 18.46], [1.73, 0.863, 25.9], [6.983, 7.857, 25.905], [5.559, 8.943, 19.38], [5.608, 4.357, 24.431], [0.359, 4.359, 24.428], [8.276, 6.106, 25.528], [0.389, 4.37, 22.322], [6.64, 2.452, 21.749], [2.172, 1.029, 22.072], [2.961, 6.393, 22.102], [8.999, 7.188, 17.376], [4.173, 4.356, 25.955], [5.607, 0.855, 24.432], [9.42, 0.858, 25.956], [1.637, 6.238, 20.781], [1.768, 9.607, 23.946], [9.573, 7.606, 14.342], [9.423, 4.358, 25.954], [8.915, 0.13, 18.417], [0.354, 8.037, 22.338], [9.739, 2.61, 24.138], [1.32, 8.012, 17.334], [8.36, 5.273, 20.876], [8.274, 9.605, 25.53], [9.744, 9.611, 24.141], [4.491, 2.605, 24.141], [4.891, 9.493, 21.159], [3.244, 8.414, 21.937], [7.018, 6.108, 23.945], [9.742, 6.108, 24.135], [10.243, 4.9, 19.322], [2.729, 9.723, 18.159], [5.858, 8.04, 22.289], [8.467, 5.871, 18.854], [8.273, 2.608, 25.531], [4.492, 9.604, 24.138], [7.019, 9.602, 23.947], [6.982, 4.36, 25.901], [1.732, 7.856, 25.898], [1.756, 2.919, 21.752], [1.769, 6.104, 23.942], [10.083, 8.883, 18.119], [6.411, 7.884, 17.005], [4.493, 6.105, 24.138], [0.357, 0.861, 24.431], [7.857, 10.162, 20.846], [2.099, 5.014, 17.88], [6.039, 4.348, 22.266], [1.608, 9.718, 21.562], [9.475, 0.868, 20.2], [9.424, 7.856, 25.951], [5.604, 0.724, 22.199], [0.36, 7.857, 24.426], [5.611, 7.855, 24.431], [3.024, 6.105, 25.527], [3.022, 2.607, 25.529], [4.172, 7.855, 25.955], [10.169, 6.269, 21.323], [3.024, 9.604, 25.529], [7.016, 2.606, 23.948], [6.98, 0.856, 25.901], [6.744, 6.236, 21.651], [9.71, 7.424, 19.692], [0.485, 2.34, 20.144], [3.613, 3.929, 13.164], [4.22, 6.474, 16.458], [5.211, 7.124, 18.251], [7.29, 3.662, 11.394], [4.342, 4.267, 20.212], [10.105, 5.308, 13.95], [7.62, 5.85, 12.813], [5.93, 4.033, 15.009], [0.962, 3.685, 18.728], [2.707, 3.329, 19.796], [1.92, 1.749, 14.836], [1.434, 5.873, 15.327], [4.804, 1.893, 14.74], [5.189, 5.87, 13.486], [4.643, 6.11, 21.004], [2.365, 6.471, 16.76], [4.184, 0.047, 17.182], [6.851, 1.983, 16.422], [1.009, 10.452, 17.363], [6.708, 6.628, 19.529], [9.951, 8.837, 12.519], [6.215, 10.414, 14.702], [3.183, 10.128, 20.094], [0.523, 9.731, 19.837], [7.505, 3.7, 15.971], [8.855, 9.384, 16.199], [4.77, 5.172, 18.656], [3.276, 4.261, 22.026], [8.153, 7.611, 15.62], [6.552, 10.317, 17.383], [7.751, 4.407, 17.705], [8.123, 5.738, 15.432], [8.292, 2.331, 20.85], [10.303, 1.12, 15.841]]}, "structure_after_r2SCAN": {"cell_angstrom": [10.5, 10.5, 31.0], "elements": "O O O Si O Si Si Si O O O O O O Si O Si Si O O O O O O Si O Si O O Si Si Si O Si O O O Si Si O O O O O O O O Si O O O Si O Si O O O O O O Si O Si O Si O Si O Si O Si O O O O O O O Hf O O O O O O Hf Hf Hf O Hf O Hf O O Hf O O O O O O O O O O Hf O O Hf O O O O Hf O Hf Hf O O O O Hf O Hf O O Hf O O O Hf Hf O O Hf Hf Hf Hf O Hf Hf O O Hf O O O O Nb O Nb La O O Nb O O O La La O Nb O O O O La O O O Nb O O O Nb La O O O La", "tags": "101000111111111001111000110001010101111100111011101011100000001001110000112112112122122211111222121211211222112211112222212112211111212222212221111111111111111111111111111111111111", "positions_angstrom": [[7.512, 9.496, 12.122], [4.009, 0.845, 5.64], [2.59, 1.785, 12.048], [4.506, 9.771, 5.755], [3.148, 3.468, 6.107], [2.521, 4.906, 6.704], [2.632, 5.096, 9.539], [8.545, 3.006, 8.964], [5.01, 9.173, 12.531], [9.555, 5.173, 11.262], [0.485, 0.406, 13.261], [7.461, 6.06, 10.03], [1.033, 4.781, 9.508], [3.059, 10.358, 13.718], [6.609, 2.253, 11.35], [4.399, 2.02, 8.0], [7.486, 9.611, 5.946], [5.41, 3.036, 8.941], [6.769, 7.941, 14.052], [3.195, 3.912, 10.474], [3.398, 7.73, 14.051], [7.993, 0.663, 5.805], [10.472, 0.589, 6.19], [8.596, 8.468, 5.532], [3.487, 8.95, 13.033], [5.183, 6.281, 11.2], [9.773, 7.464, 6.088], [3.448, 8.718, 5.044], [9.188, 4.302, 8.217], [2.73, 3.416, 11.97], [3.411, 1.947, 6.703], [7.907, 5.166, 11.308], [0.634, 7.739, 5.199], [1.979, 1.045, 13.376], [2.069, 1.305, 7.361], [2.546, 8.788, 11.682], [0.905, 6.92, 12.268], [7.458, 10.015, 10.544], [0.121, 4.103, 10.654], [6.965, 2.913, 8.526], [2.666, 6.396, 5.996], [0.243, 10.16, 8.585], [8.776, 9.193, 9.914], [5.39, 4.686, 9.093], [1.086, 3.859, 11.976], [9.349, 5.873, 6.015], [6.1, 9.744, 9.729], [1.767, 7.488, 11.062], [0.557, 8.131, 10.122], [8.902, 1.745, 8.083], [5.305, 2.303, 10.388], [9.834, 4.478, 6.729], [2.723, 6.591, 10.154], [6.372, 9.361, 13.387], [9.732, 2.856, 10.155], [1.863, 9.152, 6.884], [10.144, 7.732, 7.665], [6.03, 9.548, 5.174], [9.42, 3.087, 5.924], [0.948, 4.583, 6.878], [9.185, 1.55, 6.483], [3.348, 5.159, 8.061], [5.832, 6.143, 9.749], [7.209, 9.273, 7.509], [2.166, 7.961, 5.77], [7.646, 1.106, 10.714], [10.1, 8.745, 8.972], [6.211, 2.05, 12.847], [1.078, 0.036, 7.245], [4.611, 9.432, 7.353], [5.838, 8.989, 8.307], [5.655, 7.423, 8.696], [0.648, 3.348, 16.847], [5.821, 3.012, 19.684], [2.059, 4.751, 25.381], [9.081, 3.421, 14.793], [8.698, 7.759, 21.618], [4.498, 1.242, 25.431], [9.025, 9.649, 21.79], [10.575, 0.699, 21.617], [2.094, 3.004, 23.424], [3.764, 8.125, 17.988], [2.058, 1.251, 25.378], [7.31, 8.245, 25.382], [5.864, 9.257, 19.053], [5.935, 4.745, 23.908], [0.687, 4.747, 23.906], [8.604, 6.494, 25.006], [0.748, 4.749, 21.821], [7.042, 2.806, 21.25], [2.618, 1.418, 21.558], [3.324, 6.747, 21.564], [9.485, 7.259, 16.913], [4.5, 4.744, 25.432], [5.935, 1.243, 23.909], [9.748, 1.247, 25.434], [1.938, 6.713, 20.324], [2.096, 9.995, 23.424], [9.51, 7.687, 14.008], [9.751, 4.746, 25.431], [9.321, 0.604, 17.872], [0.569, 8.497, 21.822], [10.067, 2.998, 23.616], [1.604, 8.277, 16.828], [8.699, 5.595, 20.454], [8.602, 9.994, 25.007], [10.072, 9.999, 23.618], [4.819, 2.994, 23.618], [5.168, 9.87, 20.752], [3.527, 8.778, 21.514], [7.345, 6.496, 23.422], [10.07, 6.496, 23.612], [10.634, 5.308, 18.922], [2.992, 10.036, 17.72], [6.106, 8.362, 21.806], [8.79, 6.037, 18.392], [8.601, 2.996, 25.008], [4.82, 9.993, 23.616], [7.346, 9.99, 23.425], [7.31, 4.748, 25.378], [2.06, 8.244, 25.375], [2.102, 3.283, 21.237], [2.096, 6.492, 23.419], [10.382, 9.111, 17.659], [6.695, 8.124, 16.745], [4.82, 6.493, 23.615], [0.684, 1.249, 23.908], [8.303, 10.536, 20.29], [2.503, 5.504, 17.451], [6.307, 4.714, 21.654], [1.949, 10.119, 21.079], [9.896, 1.29, 19.669], [9.752, 8.244, 25.428], [6.004, 1.096, 21.726], [0.687, 8.245, 23.903], [5.938, 8.243, 23.908], [3.351, 6.493, 25.004], [3.35, 2.995, 25.007], [4.5, 8.243, 25.432], [10.463, 6.65, 20.84], [3.352, 9.992, 25.006], [7.344, 2.994, 23.426], [7.307, 1.244, 25.378], [7.062, 6.629, 21.099], [9.941, 7.806, 19.248], [0.877, 2.741, 19.637], [3.673, 4.015, 13.094], [4.609, 6.655, 16.11], [5.409, 7.278, 17.888], [7.465, 3.619, 10.996], [4.751, 4.519, 19.77], [10.167, 5.388, 13.79], [7.584, 5.572, 12.792], [5.9, 4.129, 14.997], [1.394, 4.168, 18.227], [3.096, 3.678, 19.304], [2.011, 2.03, 14.627], [1.552, 5.92, 15.031], [4.863, 1.958, 14.695], [5.269, 5.907, 13.504], [4.936, 6.505, 20.32], [2.67, 6.858, 16.104], [4.409, 0.432, 16.769], [7.005, 2.104, 16.223], [1.276, 10.672, 16.883], [7.09, 6.915, 19.047], [10.077, 9.031, 12.369], [6.328, 10.438, 14.558], [3.49, 10.451, 19.632], [0.849, 10.074, 19.356], [7.568, 3.856, 15.824], [8.998, 9.5, 15.989], [5.224, 5.31, 18.166], [3.629, 4.644, 21.525], [8.224, 7.731, 15.431], [6.872, 10.515, 17.2], [8.064, 4.382, 17.571], [8.047, 5.872, 15.386], [8.678, 2.707, 20.34], [10.37, 1.45, 15.648]]}, "run_times": ["melt and quench of 2 cells with the learned potential PET-MAD, 64 runs (180 atoms): 2,250 to 5,180 s each on 4 vCPUs (AMD EPYC, Intel Xeon).", "r²SCAN relaxation, 128 runs (180 atoms): 137 to 967 s each on 16 vCPUs (AMD EPYC, Intel Xeon).", "HSE06 single point, 4 runs (180 atoms): 591 to 1,078 s each on 16 vCPUs (AMD EPYC, Intel Xeon)."]}